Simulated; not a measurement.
{"formula": "LaSeF", "space_group": "P4/nmm", "property": "refractive index and optical absorption", "method": {"name": "r²SCAN by independent particles, moved to HSE06's gap, without excitons, local fields, phonons or spin–orbit coupling", "program": "dft", "known_error": "In our tests on 54 crystals with direct gaps over 1.2 eV, it missed the refractive index measured below the gap by 3% on average, while Abbe numbers were about a quarter too high, and absorption near the edge was often only half the measured."}, "notes": ["r²SCAN misplaces the f levels of La, so the transitions from or to them are unreliable.", "The onsets share the error of HSE06's gap. In our tests on 150 semiconductors to which it gave 1 to 4 eV, HSE06 missed the measured gap by 0.3 eV on average, and was up to about 1 eV too narrow in ionic ones.", "The remaining notes are on the crystal's structure and ground state.", "The gap in r²SCAN is typically 20 to 30% too narrow, by our tests."], "caution": "Some of these results are doubtful; see the notes after them.", "values": {"refractive_index_at_long_wavelengths": 2.43, "electronic_permittivity": 5.88, "refractive_index_at_589_nm": 2.59, "refractive_index_at_589_nm_by_polarisation": {"across c": 2.67, "along c": 2.44}, "birefringence_at_long_wavelengths": 0.161, "birefringence_at_589_nm": 0.231, "abbe_number": null, "onset_of_direct_absorption_at_1_per_μm_eV": 2.68, "onset_above_band_gap_eV": 0.68, "onset_of_direct_absorption_at_10_per_μm_eV": 3.59, "direct_absorption_at_589_nm_per_μm": 0.063, "efficiency_of_an_ideal_solar_cell_0.5_μm_thick_by_direct_absorption_percent": 9.9}, "structure": {"origin_choice": 2, "cell": {"a": 4.157, "c": 7.171}, "sites": [["La", "2c", 0.25, 0.25, 0.2183], ["Se", "2c", 0.25, 0.25, 0.6515], ["F", "2a", 0.75, 0.25, 0]], "relaxed_in": "r²SCAN", "starting_structure": "a calculated one from the Alexandria database"}, "ground_state": {"method": "r²SCAN", "program": "dft", "energy_above_hull_meV_per_atom": 8, "magnetic_order": "none"}, "notes_on_the_results": {"notes": ["Every transition is moved up by 0.34 eV, which makes the least direct gap 1.99 eV, as in HSE06. That is also its band gap.", "The transition across r²SCAN's least direct gap, at Γ, is forbidden or nearly so: its Kane energy 2|p|²/m is under 0.01 eV. The first transition at that point whose mean Kane energy is 1 eV or more lies 1.08 eV higher.", "Direct absorption that is under 1 per μm, but can still matter in a thick piece, begins at the least direct gap of 1.99 eV.", "Some polarisation reaches 1 per μm at 2.54 eV, and at 3.54 eV all of them do, a spread of 1.01 eV. By axis, it is first reached at 2.54 eV across c and 3.54 eV along c.", "Up to 9 eV, the mean ε₂, smoothed by 0.1 eV, has peaks of 7.0 at 4.9 eV and 11 at 6.2 eV.", "Light of 589 nm lies above the direct gap, so the index there is the real part of a complex one, which we haven't tested and which can change fast with the wavelength. The mean index rises by 0.1473 from 656 to 486 nm, for an Abbe number of 10.8, which doesn't count, since the crystal absorbs at or near those wavelengths.", "Sunlight (AM1.5G) offers 14.7 mA/cm² above the band gap of 1.99 eV, of which a film 500 nm thick on a mirror, with no reflection at its front, absorbs 6.4. With only the radiative loss of a perfect absorber with that gap, a film's efficiency would be 9.9%.", "Spin–orbit coupling, which is left out, narrows the least direct gap by 0.17 eV, and may move the onsets by as much. The absorption at 589 nm could then be much stronger.", "The remaining notes are on the crystal's structure and ground state.", "The crystal lies 8 meV per atom above another structure of this formula, one from the Materials Project in space group P6_3/mmc."]}, "run_times": {"this_property": ["HSE06 single point (6 atoms, 72 k-points): 8 s on 16 vCPUs (Intel Xeon).", "r²SCAN single point with independent-particle optics (6 atoms, 128 k-points, 83 bands, k·p interpolation between the k-points): 22 s on 4 vCPUs (AMD EPYC).", "r²SCAN single point with independent-particle optics (6 atoms, 128 k-points, 1 k-point for the optics, 35 empty bands): 7 s on 4 vCPUs (AMD EPYC).", "Together these used 4.1 vCPU-minutes."]}}